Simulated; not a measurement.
{"formula": "K3NaMg2Sn2", "space_group": "Pm", "property": "refractive index and optical absorption", "method": {"name": "r²SCAN by independent particles, moved to HSE06's gap, without excitons, local fields, phonons or spin–orbit coupling", "program": "dft", "known_error": "In our tests on 54 crystals with direct gaps over 1.2 eV, it missed the refractive index measured below the gap by 3% on average, while Abbe numbers were about a quarter too high, and absorption near the edge was often only half the measured."}, "caution": "The crystal's structure or ground state is in some doubt; see the notes after the results.", "structure": {"cell": {"a": 6.901, "b": 6.348, "c": 6.935, "beta": 101.44}, "sites": [["K", "1a", 0, 0, 0], ["K", "1a", 0.3539, 0, 0.6706], ["K", "1b", 0.0771, 0.5, 0.3973], ["Na", "1b", 0.7026, 0.5, 0.7195], ["Mg", "2c", 0.5476, 0.2499, 0.2058], ["Sn", "1a", 0.8042, 0, 0.4708], ["Sn", "1b", 0.2997, 0.5, 0.9339]], "relaxed_in": "r²SCAN", "starting_structure": "a calculated one from the Open Quantum Materials Database"}, "values": {"refractive_index_at_long_wavelengths": 3.59, "electronic_permittivity": 12.9, "refractive_index_at_589_nm": 3.13, "refractive_index_at_589_nm_by_polarisation": {"along b": 3.08, "at 28° from c": 3.49, "at 17° from a": 2.83}, "birefringence_at_long_wavelengths": 0.748, "birefringence_at_589_nm": 0.659, "abbe_number": null, "onset_of_direct_absorption_at_1_per_μm_eV": 0.66, "onset_above_band_gap_eV": 0.35, "onset_of_direct_absorption_at_10_per_μm_eV": 1.33, "direct_absorption_at_589_nm_per_μm": 67, "efficiency_of_an_ideal_solar_cell_0.5_μm_thick_by_direct_absorption_percent": 4.8}, "ground_state": {"method": "r²SCAN", "program": "dft", "energy_above_hull_meV_per_atom": 38, "magnetic_order": "none"}, "notes_on_the_results": {"notes": ["Every transition is moved up by 0.08 eV, which makes the least direct gap 0.60 eV, as in HSE06. The band gap in HSE06 is 0.31 eV, and without phonons nothing is absorbed between the two.", "The transition across r²SCAN's least direct gap, at Γ, is weak: its Kane energy 2|p|²/m is 0.85 eV, as a mean over polarisations. The first transition at that point whose mean Kane energy is 1 eV or more lies 0.17 eV higher.", "Some polarisation reaches 1 per μm at 0.61 eV, and at 0.84 eV all of them do, a spread of 0.23 eV. The first polarisation lies along b and the last at 46° from a, 90° apart.", "Up to 8 eV, the mean ε₂, smoothed by 0.1 eV, has a peak of 24 at 1.9 eV.", "Light of 589 nm lies above the direct gap, so the index there is the real part of a complex one, which we haven't tested and which can change fast with the wavelength. The mean index doesn't rise from 656 nm to 486, where it is 4.17 and 1.84, so it has no Abbe number.", "Sunlight (AM1.5G) offers 68.8 mA/cm² above the band gap of 0.31 eV, of which a film 500 nm thick on a mirror, with no reflection at its front, absorbs 59.9 by direct transitions. With only the radiative loss of a perfect absorber with that gap, a film's efficiency would be 4.8%.", "The onsets share the error of HSE06's gap. In our tests on 27 semiconductors to which it gave under 1 eV, HSE06 missed the measured gap by 0.2 eV on average.", "The remaining notes are on the crystal's structure and ground state.", "In r²SCAN, a gap as narrow as this crystal's is often half the real one, or less."]}, "run_times": {"this_property": ["HSE06 single point with band energies, 2 runs (8 atoms, 54 k-points): 19 s (bands at 9 k-points) and 27 s (bands at 5 k-points) on 16 vCPUs.", "r²SCAN single point with independent-particle optics (8 atoms, 120 k-points, 60-point k-mesh for the optics, 93 bands, k·p interpolation between the k-points): 1.8 min on 4 vCPUs (Intel Xeon).", "r²SCAN single point with independent-particle optics (8 atoms, 120 k-points, 1 k-point for the optics, 15 empty bands): 60 s on 4 vCPUs (Intel Xeon).", "Together these used 23 vCPU-minutes."]}}